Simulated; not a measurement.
{"formula": "SrMnF5", "space_group": "C2/c", "property": "band gap and magnetic moments under pressure", "method": {"name": "r²SCAN+U (U = 1.7 eV on Mn), from cells of slightly less and more volume with the shape and atoms relaxed, at 0 K", "program": "dft", "known_error": "In our tests of r²SCAN on nine mostly stiff crystals without moments, the gap's dE/d ln V was on average 1.0 eV from the measured one and its dE/dP 7 meV per GPa, though a soft crystal's error per GPa can be many times that, and those tests say nothing of a magnet's slopes."}, "notes": ["The remaining notes are on the crystal's structure and ground state.", "In our tests on five chlorides and bromides, the gap in r²SCAN with a U was up to 1.5 eV too narrow. We have tested no fluoride, whose gap may be several eV too narrow.", "r²SCAN+U can choose the wrong magnetic order, or give one to a crystal that really has none."], "caution": "Some of these results are doubtful; see the notes after them.", "values": {"gap_slope_with_pressure_meV_per_GPa": 5.0, "gap_slope_with_log_volume_eV": -0.18, "least_direct_gap_slope_with_log_volume_eV": -0.24, "log_moment_slope_with_log_volume": 0.04, "hydrostatic_bulk_modulus_GPa": 36.3}, "structure": {"cell": {"a": 6.249, "b": 8.725, "c": 7.459, "beta": 100.32}, "sites": [["Sr", "4e", 0, 0.3832, 0.25], ["Mn", "4a", 0, 0, 0], ["F", "4e", 0, 0.1064, 0.25], ["F", "8f", 0.1128, 0.1778, 0.6062], ["F", "8f", 0.2048, 0.4382, 0.995]], "relaxed_in": "r²SCAN+U (U = 1.7 eV on Mn)", "starting_structure": "a calculated one from the Alexandria database"}, "ground_state": {"method": "r²SCAN+U", "program": "dft", "energy_above_hull_meV_per_atom": 10, "band_gap_eV": 2.22, "magnetic_order": "antiferromagnetic"}, "notes_on_the_results": {"notes": ["With 2% less and more volume (steps of 0.02 in ln V), and the shape and atoms relaxed, in the same magnetic order, the pressure changes by +0.71 and −0.74 GPa, which is a bulk modulus of 36.3 GPa. Each 1% of volume changes a by 0.05%, b by 0.97% and c by −0.02%, and the angles too.", "The r²SCAN+U gap changes by +5 meV when squeezed and by −2 meV when stretched, so dE/d ln V is −0.18 eV and dE/dP is 5.0 meV per GPa. The two sides differ, so that slope is rough.", "The least direct gap changes by +5 meV when squeezed and by −4 meV when stretched, so its dE/d ln V is −0.24 eV and its dE/dP is 6.7 meV per GPa.", "The integral of the spin density's size, which is 0.58 μB per atom, changes by −0.08% when squeezed and by +0.09% when stretched, so d ln m/d ln V is 0.04.", "In this method a strain lowers the structure's energy, so it is mechanically unstable, and these results are for it with its symmetry kept.", "A slope of under 1 eV in the volume is within the method's error, so even its sign is unsure.", "The remaining notes are on the crystal's structure and ground state.", "The crystal lies 10 meV per atom above another structure of this formula, one built by analogy with a form of CaMnF₅, in space group C2/c too but with its atoms arranged differently."]}, "run_times": {"this_property": ["r²SCAN+U relaxation in a fixed cell, 9 runs (14 atoms, 216 k-points, spin-polarised): from 29 s (2 steps) to 74 s (4 steps) on 16 vCPUs, summing to 7.3 min.", "r²SCAN+U single point with band energies, 3 runs (14 atoms, 216 k-points, bands at 84 k-points, spin-polarised): 26 to 38 s each on 16 vCPUs (AMD EPYC), summing to 92 s.", "Together these used 2.4 vCPU-hours."]}}